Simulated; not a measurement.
{"series": "A radical breaks one of a surface atom's bonds (the etchant: H; the surface: Si(100)-(2×1), with one H on each dimer atom; the site: 1; the atom's end groups: H; the atom's bonds to the solid: 3; the atom that the radical attacks: the reacting one; the atom's replaced neighbours: 2 Ge; the kind of bond: one to the solid)", "what_changes": "the bond", "about": "These values are gathered from the members' own records, and the series may have further members that aren't given here. A pair of members is compared in the methods that have both. The methods disagree on it if two put it in opposite orders, each by more than any stated margin, and it's otherwise too close to tell if one is within that margin. Signs are counted likewise. A percentage is null where the mean size is within the margin. Agreement between methods doesn't show that they're right.", "quantities": [{"quantity": "the largest rise on the whole way from the reactants to the products, any desorption included, in eV", "methods_and_checks": ["Plane-wave PAW DFT on slabs in the DFT code, with no zero-point terms. A learned potential proposed the structures, r²SCAN+rVV10 converged them, and any other method is a single point on those. For five abstractions of H from silanes and germane by H or Br atoms in the gas, whose measured activation energies are 0.03 to 0.22 eV, r²SCAN+rVV10 and HSE06-D3(BJ) gave no barrier, and CCSD(T) on r²SCAN+rVV10's paths was 67% too low, so all missed our mark. The highest step of one atom's removal didn't predict the measured activation energies of eight whole etches of Si and SiO₂, and missed our mark. Three of those, all by halogens or their atoms, had a stage for which no path to a stable product was found, and the other five were off by 0.8 eV on average (about 80%). RPBE has no dispersion term, so can put a state that dispersion binds, as it does a large adsorbed molecule, far too high. The methods' agreement is therefore also counted without it. A value “on a cluster” is a hybrid's on the slab, corrected to the named method on a cluster that is cut from it, and so isn't independent of that hybrid's."], "members": [{"member": "to *Ge (a back bond)", "note": "No saddle was found. Its own record lists a doubt. A search for the etchant's first reaction there has a record of its own. Its path was found by leading the etchant in along one line, and a free one may react elsewhere first.", "r²SCAN+rVV10": 0.0}, {"member": "to *SiH (a dimer bond)", "note": "No saddle was found. Its own record lists a doubt. A search for the etchant's first reaction there has a record of its own. Its path was found by leading the etchant in along one line, and a free one may react elsewhere first.", "r²SCAN+rVV10": 0.0}]}, {"quantity": "the reaction energy, in eV", "methods_and_checks": ["Plane-wave PAW DFT on slabs in the DFT code, with no zero-point terms. A learned potential proposed the structures, r²SCAN+rVV10 converged them, and any other method is a single point on those. For five abstractions of H from silanes and germane by H or Br atoms in the gas, whose measured activation energies are 0.03 to 0.22 eV, r²SCAN+rVV10 and HSE06-D3(BJ) gave no barrier, and CCSD(T) on r²SCAN+rVV10's paths was 67% too low, so all missed our mark. The highest step of one atom's removal didn't predict the measured activation energies of eight whole etches of Si and SiO₂, and missed our mark. Three of those, all by halogens or their atoms, had a stage for which no path to a stable product was found, and the other five were off by 0.8 eV on average (about 80%). RPBE has no dispersion term, so can put a state that dispersion binds, as it does a large adsorbed molecule, far too high. The methods' agreement is therefore also counted without it. A value “on a cluster” is a hybrid's on the slab, corrected to the named method on a cluster that is cut from it, and so isn't independent of that hybrid's."], "members": [{"member": "to *Ge (a back bond)", "note": "Its own record lists a doubt. A search for the etchant's first reaction there has a record of its own.", "r²SCAN+rVV10": -1.16, "CCSD(T) on a cluster": -1.07, "HSE06-D3(BJ)": -1.07, "rev-vdW-DF2": -1.29, "RPBE": -1.08, "ωB97M-V on a cluster": -1.18}, {"member": "to *SiH (a dimer bond)", "note": "Its own record lists a doubt. A search for the etchant's first reaction there has a record of its own.", "r²SCAN+rVV10": -1.32, "CCSD(T) on a cluster": -1.24, "HSE06-D3(BJ)": -1.25, "rev-vdW-DF2": -1.36, "RPBE": -1.1, "ωB97M-V": -1.27}], "agreement": {"margin": 0.03, "all methods but CCSD(T) on a cluster and RPBE and ωB97M-V on a cluster": {"on_each_member's_sign": {"agree": 2, "disagree": 0}, "on_each_pair's_order": {"agree": 1, "disagree": 0}}, "all methods": {"on_each_member's_sign": {"agree": 2, "disagree": 0}, "on_each_pair's_order": {"agree": 0, "disagree": 0, "too_close_to_tell": 1}}, "HSE06-D3(BJ) against r²SCAN+rVV10": {"on_each_member's_sign": {"agree": 2, "disagree": 0}, "on_each_pair's_order": {"agree": 1, "disagree": 0}, "mean_difference": 0.08, "mean_absolute_difference_as_percent_of_the_mean_size": 6.5, "mean_absolute_difference_in_changes_between_members_as_percent_of_their_mean_size": 12.5}, "rev-vdW-DF2 against r²SCAN+rVV10": {"on_each_member's_sign": {"agree": 2, "disagree": 0}, "on_each_pair's_order": {"agree": 1, "disagree": 0}, "mean_difference": -0.085, "mean_absolute_difference_as_percent_of_the_mean_size": 6.9, "mean_absolute_difference_in_changes_between_members_as_percent_of_their_mean_size": 56.2}, "CCSD(T) on a cluster against r²SCAN+rVV10": {"on_each_member's_sign": {"agree": 2, "disagree": 0}, "on_each_pair's_order": {"agree": 1, "disagree": 0}, "mean_difference": 0.085, "mean_absolute_difference_as_percent_of_the_mean_size": 6.9, "mean_absolute_difference_in_changes_between_members_as_percent_of_their_mean_size": 6.2}, "RPBE against r²SCAN+rVV10": {"on_each_member's_sign": {"agree": 2, "disagree": 0}, "on_each_pair's_order": {"agree": 0, "disagree": 0, "too_close_to_tell": 1}, "mean_difference": 0.15, "mean_absolute_difference_as_percent_of_the_mean_size": 12.1, "mean_absolute_difference_in_changes_between_members_as_percent_of_their_mean_size": 87.5}}}]}